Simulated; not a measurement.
{"formula": "LaAlO3", "space_group": "R-3c", "property": "a dopant's or impurity's charge states, levels and formation energy", "of": {"defect": "Ti on La's site"}, "series": ["Guests on La's site in LaAlO3 (R-3c)", "Ti on La's site in different crystals"], "results": {"r²SCAN": {"method": {"name": "r²SCAN supercell at one k-point, searched from several starting structures in PBEsol, corrected for its size, and set against HSE06's band edges, with the energies of the states that are stable or nearly so from a larger supercell of 200 atoms", "program": "VASP 6.6.1 for the supercells and the alignment of the band edges, and our DFT code for the host's permittivities, gap in HSE06 and competing phases, with our own scripts for the search, the relaxations and the size correction", "known_error": "As it's run here, against 45 measured levels of 3d metals on a site (19 in Si or Ge), this method was 0.21 eV off on average, or 17% of the gap (101% at worst), and mostly too high, where guessing mid-gap is 24% off. Any that it didn't find in the gap (8) count as at its edge. That missed our pass mark, since it often mistook the change from one guest to another. As it's run here, 30 levels of 3d metals were 0.19 eV from measured ones on average, or 22% of their mean depth, and mostly too high. Any that it didn't find in the gap (1) count as at its edge. The tests of the method as it's run here weren't blind: the calculation, and our rules for which values count, were refined after results on those cases had been seen, though nothing was fitted to them. With earlier builds and no larger supercell, a blind test passed our mark on 28 levels of Ti to Cu, nearly all in tetrahedral semiconductors, whose depths were 0.18 eV from measured ones on average (21% of the mean depth), though both in gaps of over 3.5 eV were 0.8 eV too high. Formation energies were checked only for 8 interstitial 3d metals in Si, and were 0.43 eV (16%) from measured ones on average, and mostly too low.", "formation_energies": "They are VASP's, all lowered by 0.23 eV, which is our DFT code's difference from it on single points at a charge of +1, each with its own elements. That is because VASP's PAW files here are lighter."}, "values": {"host_band_gap_in_HSE06_eV": 5.32, "stable_charges": [1, 0, -1], "transition_levels": [{"charges": "+1/0", "above_valence_band_eV": 2.7, "below_conduction_band_eV": 2.62}, {"charges": "0/-1", "above_valence_band_eV": 3.98, "below_conduction_band_eV": 1.34}], "formation_energy_with_fermi_level_at_valence_band_top_eV": {"+1": -0.54, "0": 2.16, "-1": 6.14}, "formation_energy_with_fermi_level_in_mid_gap_eV": 2.12, "growth_for_these_energies": {"favours_the_defect": "most", "chemical_potentials_from_elements_at_0_K_eV": {"Ti": -0.99, "La": -2.83}, "in_equilibrium_with": ["solid TiO from the Materials Project", "solid Al₂O₃ from the Materials Project", "solid LaTi₂O₅ (structure by analogy)"]}, "unpaired_electrons": {"+1": 0, "0": 1, "-1": 2}, "capture_of_a_carrier": {"charge_before": 0, "captures": "hole", "zero_phonon_line_eV": 2.7, "relaxation_energy_eV": 1.03, "mean_phonon_energy_meV": 64, "huang_rhys_factor": 16.1, "classical_barrier_to_nonradiative_capture_eV": 0.68, "emission_peak_if_radiative_eV": 1.67, "emission_width_at_300_K_eV": 0.66}}, "bader_charges": {"method": "Bader's partition of r²SCAN's density in our DFT code, on VASP's structures and spins, in units of e. They are usually much smaller than formal charges.", "by_the_cell's_charge": {"+1": {"guest": 2.28, "atom_that_it_replaces": 2.15, "nearest_neighbours": [{"element": "O", "count": 4, "mean_charge": -1.45, "in_the_perfect_crystal": -1.58}]}, "0": {"guest": 1.97, "atom_that_it_replaces": 2.15, "nearest_neighbours": [{"element": "O", "count": 6, "mean_charge": -1.55, "in_the_perfect_crystal": -1.58}]}, "−1": {"guest": 1.57, "atom_that_it_replaces": 2.15, "nearest_neighbours": [{"element": "O", "count": 6, "mean_charge": -1.59, "in_the_perfect_crystal": -1.58}]}}}, "second_code": {"method": "Our DFT code repeated the stable states in r²SCAN as single points on VASP's structures and spins, with its own PAW files and its own energies of the elements. It then searched each for a lower electronic state, with the spin free and the atoms held. The structures, the band edges, any change in a larger supercell and any hydrogen-like estimate are taken from the first calculation, so those aren't checked.", "levels_above_valence_band": {"(+1/0)": {"VASP_eV": 2.7, "dft_eV": 2.74, "difference_as_percent_of_the_gap": 0.8}, "(0/−1)": {"VASP_eV": 3.98, "dft_eV": 4.02, "difference_as_percent_of_the_gap": 0.8}}, "formation_energy_from_the_elements_in_mid_gap": {"VASP_eV": 4.19, "dft_eV": 3.96, "difference_as_percent": -5.5}, "search_by_charge": {"+1": "It found no state more than 0.05 eV lower.", "0": "It found no state more than 0.05 eV lower.", "−1": "It found no state more than 0.05 eV lower."}}, "g0w0": {"method": "Our DFT code ran G₀W₀ from r²SCAN, without spin–orbit coupling, on the host's own cell, with a k-mesh of 3×3×3, and on the defect's closed shells, with the supercell's 80 sites and one k-point. A closed shell's quasiparticle gives the level with the atoms held, and our own code corrects that for the cell's size, taking its charge as a point. VASP's energy of the relaxation that follows is added where an electron leaves, and subtracted where one arrives. A level that takes several electrons at once is the mean of its steps. These levels weren't converged in the cell's size or checked against measurements, and a d or f level can depend strongly on the functional from which G₀W₀ starts.", "host's_gap_eV": 5.89, "levels": {"(+1/0)": {"r²SCAN's_level_as_percent_of_HSE06's_gap": 51, "G₀W₀'s_level_above_its_valence_band_eV": 2.56, "as_percent_of_its_gap": 43, "steps": [{"from_charge": 1, "to_charge": 0, "G₀W₀'s_level_with_the_atoms_held_eV": 3.83, "r²SCAN's_relaxation_energy_eV": 1.26, "change_in_a_larger_supercell_eV": -0.02}]}}}}, "HSE06": {"method": {"name": "HSE06 supercell at one k-point, with the atoms relaxed from where r²SCAN left them after a search in PBEsol, and corrected for its size, with r²SCAN's changes of energy in a larger supercell of 200 atoms", "program": "Our DFT code, after the semilocal runs in VASP 6.6.1, with our own scripts for the search, the relaxations and the size correction", "known_error": "As it's run here, against 45 measured levels of 3d metals on a site (19 in Si or Ge), this method was 0.18 eV off on average, or 16% of the gap (101% at worst), where guessing mid-gap is 24% off. Any that it didn't find in the gap (7) count as at its edge. That missed our pass mark, since it often mistook the change from one guest to another. As it's run here, 30 levels of 3d metals were 0.18 eV from measured ones on average, or 21% of their mean depth. Any that it didn't find in the gap (5) count as at its edge. The tests of the method as it's run here weren't blind: the calculation, and our rules for which values count, were refined after results on those cases had been seen, though nothing was fitted to them."}, "values": {"host_band_gap_eV": 5.48, "stable_charges": [1, 0, -1], "transition_levels": [{"charges": "+1/0", "above_valence_band_eV": 2.48, "below_conduction_band_eV": 3.0}, {"charges": "0/-1", "above_valence_band_eV": 3.98, "below_conduction_band_eV": 1.5}], "capture_of_a_carrier": {"charge_before": 1, "captures": "electron", "zero_phonon_line_eV": 3.0, "relaxation_energy_eV": 1.32, "mean_phonon_energy_meV": 73, "huang_rhys_factor": 18.1, "classical_barrier_to_nonradiative_capture_eV": 0.54, "emission_peak_if_radiative_eV": 1.68, "emission_width_at_300_K_eV": 0.78}}}, "DD-RSH-CAM": {"method": {"name": "DD-RSH-CAM supercell at one k-point, with the atoms relaxed from where r²SCAN left them after a search in PBEsol, and corrected for its size, with r²SCAN's changes of energy in a larger supercell of 200 atoms", "program": "Our DFT code, after the semilocal runs in VASP 6.6.1, with our own scripts for the search, the relaxations and the size correction", "known_error": "As it's run here, against 42 measured levels of 3d metals on a site (19 in Si or Ge), this method was 0.23 eV off on average, or 19% of the gap (89% at worst), where guessing mid-gap is 24% off. Any that it didn't find in the gap (7) count as at its edge. That missed our pass mark, since it often mistook the change from one guest to another. It gave no value for 3 more. As it's run here, 27 levels of 3d metals were 0.44 eV from measured ones on average, or 51% of their mean depth. We count that as a miss. Any that it didn't find in the gap (7) count as at its edge. It gave no value for 3 more, which may be the harder ones. The tests of the method as it's run here weren't blind: the calculation, and our rules for which values count, were refined after results on those cases had been seen, though nothing was fitted to them."}, "values": {"host_band_gap_eV": 6.42, "stable_charges": [1, 0, -1], "transition_levels": [{"charges": "+1/0", "above_valence_band_eV": 2.95, "below_conduction_band_eV": 3.47}, {"charges": "0/-1", "above_valence_band_eV": 4.61, "below_conduction_band_eV": 1.81}], "capture_of_a_carrier": {"charge_before": 1, "captures": "electron", "zero_phonon_line_eV": 3.47, "relaxation_energy_eV": 1.48, "mean_phonon_energy_meV": 76, "huang_rhys_factor": 19.6, "classical_barrier_to_nonradiative_capture_eV": 0.66, "emission_peak_if_radiative_eV": 1.98, "emission_width_at_300_K_eV": 0.83}}}}, "agreement": "The functionals r²SCAN, HSE06 and DD-RSH-CAM agree that this defect can turn positive (a donor level) or negative (an acceptor level), and that it is stable at a charge of +1, 0 and −1. A level counts here however deep it is, and needn't dope the crystal. Of the levels that can be compared, (+1/0) differs most: r²SCAN, HSE06 and DD-RSH-CAM put it 51%, 45% and 46% of the way up their gaps, and differ by 6% of the gap. These results aren't independent: the hybrids start from r²SCAN's structures and spins, or from each other's, and try no other charge, and r²SCAN takes HSE06's band edges.", "formation_energy_from_the_elements_in_mid_gap": {"about": "The guest comes from its element at 0 K, and any atom that it replaces returns to its own, so no compound limits their chemical potentials. The Fermi level is in the middle of HSE06's gap, and each method has its own lowest charge there. The elements have r²SCAN's structures and magnetic orders in each method, but for weak moments and moves worth under 0.05 eV, and any change that r²SCAN found in a larger supercell is added in each. Unless it's noted otherwise, the r²SCAN and rev-vdW-DF2 values are VASP's, shifted by our DFT code's difference from it on single points in r²SCAN. The HSE06 value comes from the same code and supercells as its levels, with no dispersion forces. The rev-vdW-DF2 value comes from single points in VASP on r²SCAN's structures and spins, at each charge within 0.5 eV of the lowest in r²SCAN. HSE06's and rev-vdW-DF2's formation energies haven't been checked against measurements. The charge in mid-gap is +1 in r²SCAN, 0 in HSE06, +1 in rev-vdW-DF2. HSE06's value rests on elemental La and Ti, and a hybrid is poorly suited to a metal with partly filled d bands. The shift of VASP's values is 0.23 eV downwards.", "r²SCAN": {"program": "VASP, shifted towards our DFT code", "charge": 1, "energy_eV": 3.96}, "HSE06": {"program": "our DFT code", "charge": 0, "energy_eV": 3.54, "by_charge_with_fermi_level_at_valence_band_top_eV": {"+1": 1.06, "0": 3.54, "−1": 7.52}}, "rev-vdW-DF2": {"program": "VASP, shifted towards our DFT code", "charge": 1, "energy_eV": 3.93}, "agreement": {"on_the_sign": "they agree", "spread_eV": 0.42, "spread_as_percent_of_the_mean_size": 11}}, "explaining_quantities": {"about": "These are for the first supercell, and the charges that came out stable, except those whose energy is only an estimate. Each functional relaxes from the last one's structure, and stops once it's predicted to gain under 8 meV more (16 in r²SCAN, after its first step), so distances may be a few hundredths of an Å off its own minimum, or still the last one's. One k-point can split bonds that should be equal, by as much as 6% for a soft centre in a narrow gap, and so a splitting of that size doesn't show a real distortion. A guest's move off its site may be false too. Orbitals are Kohn–Sham ones at the supercell's one k-point, which misses the band edges, and count from that functional's own valence-band top with no correction for the cell's charge, so they aren't transition levels. The nearest atoms needn't all be bonded.", "host_band_edges_on_r²SCAN's_structure_with_the_mean_potentials_aligned": {"r²SCAN": {"valence_band_top_eV": 0.0, "conduction_band_bottom_eV": 4.39}, "HSE06": {"valence_band_top_eV": -0.78, "conduction_band_bottom_eV": 4.54}}, "host_static_permittivity_in_r²SCAN_principal_values": [26.1, 26.1, 29.2], "r²SCAN": {"moments_and_shares": "within VASP's atomic spheres", "nearest_atoms_of_the_replaced_atom_Å": {"O": [2.52, 2.52, 2.52, 2.68, 2.68, 2.68, 2.68, 2.68, 2.68, 2.84, 2.85, 2.85]}, "by_charge": {"+1": {"nearest_atoms_Å": {"O": [1.87, 1.99, 1.99, 2.01, 2.3, 2.33, 3.21, 3.22], "Al": [2.77, 2.77, 3.15, 3.15]}, "guest_off_its_site_Å": 0.88, "largest_move_of_a_host_atom_Å": 0.63, "the_cell's_moment_μB": 0, "highest_filled_orbital": {"eV": -0.11, "percent_on_the_guest": 0}, "lowest_empty_orbital": {"eV": 2.27, "percent_on_the_guest": 89}}, "0": {"nearest_atoms_Å": {"O": [2.04, 2.1, 2.18, 2.19, 2.2, 2.22, 3.13], "Al": [2.79, 2.79, 3.06, 3.07], "La": [3.13]}, "guest_off_its_site_Å": 0.83, "largest_move_of_a_host_atom_Å": 0.42, "the_cell's_moment_μB": 1, "moment_on_the_guest_μB": 0.89, "highest_filled_orbital": {"eV": 1.94, "percent_on_the_guest": 87}, "lowest_empty_orbital": {"eV": 3.01, "percent_on_the_guest": 91}}, "-1": {"nearest_atoms_Å": {"O": [2.16, 2.26, 2.27, 2.27, 2.29, 2.31, 3.13, 3.15], "Al": [2.81, 2.81, 3.09, 3.1]}, "guest_off_its_site_Å": 0.74, "largest_move_of_a_host_atom_Å": 0.32, "the_cell's_moment_μB": 2, "moment_on_the_guest_μB": 1.63, "highest_filled_orbital": {"eV": 3.46, "percent_on_the_guest": 91}, "lowest_empty_orbital": {"eV": 4.67, "percent_on_the_guest": 4}}}}, "HSE06": {"moments_and_shares": "Hirshfeld's and Voronoi's, in our DFT code", "nearest_atoms_of_the_replaced_atom_Å": {"O": [2.49, 2.49, 2.5, 2.68, 2.68, 2.69, 2.69, 2.69, 2.69, 2.86, 2.88, 2.88]}, "by_charge": {"+1": {"nearest_atoms_Å": {"O": [1.85, 1.96, 1.96, 1.98, 2.28, 2.32, 3.25], "Al": [2.75, 2.76, 3.15, 3.15], "La": [3.24]}, "guest_off_its_site_Å": 0.91, "largest_move_of_a_host_atom_Å": 0.65, "the_cell's_moment_μB": 0, "highest_filled_orbital": {"eV": -0.12, "percent_on_the_guest": 0}, "lowest_empty_orbital": {"eV": 3.83, "percent_on_the_guest": 79}}, "0": {"nearest_atoms_Å": {"O": [2.03, 2.11, 2.16, 2.18, 2.18, 2.18, 3.17], "Al": [2.78, 2.78, 3.07, 3.07], "La": [3.14]}, "guest_off_its_site_Å": 0.85, "largest_move_of_a_host_atom_Å": 0.42, "the_cell's_moment_μB": 1, "moment_on_the_guest_μB": 0.88, "highest_filled_orbital": {"eV": 1.53, "percent_on_the_guest": 77}, "lowest_empty_orbital": {"eV": 4.75, "percent_on_the_guest": 80}}, "-1": {"nearest_atoms_Å": {"O": [2.15, 2.26, 2.27, 2.28, 2.28, 2.31, 3.15], "Al": [2.79, 2.8, 3.09, 3.11], "La": [3.15]}, "guest_off_its_site_Å": 0.75, "largest_move_of_a_host_atom_Å": 0.33, "the_cell's_moment_μB": 2, "moment_on_the_guest_μB": 1.66, "highest_filled_orbital": {"eV": 3.27, "percent_on_the_guest": 82}, "lowest_empty_orbital": {"eV": 5.72, "percent_on_the_guest": 2}}}}, "DD-RSH-CAM": {"moments_and_shares": "Hirshfeld's and Voronoi's, in our DFT code", "nearest_atoms_of_the_replaced_atom_Å": {"O": [2.5, 2.51, 2.51, 2.68, 2.68, 2.68, 2.69, 2.69, 2.69, 2.86, 2.86, 2.87]}, "by_charge": {"+1": {"nearest_atoms_Å": {"O": [1.82, 1.94, 1.95, 1.97, 2.28, 2.33, 3.28], "Al": [2.74, 2.75, 3.15, 3.16], "La": [3.24]}, "guest_off_its_site_Å": 0.94, "largest_move_of_a_host_atom_Å": 0.68, "the_cell's_moment_μB": 0, "highest_filled_orbital": {"eV": -0.13, "percent_on_the_guest": 0}, "lowest_empty_orbital": {"eV": 5.33, "percent_on_the_guest": 78}}, "0": {"nearest_atoms_Å": {"O": [2.02, 2.11, 2.15, 2.17, 2.18, 2.18, 3.18], "Al": [2.77, 2.78, 3.07, 3.07], "La": [3.15]}, "guest_off_its_site_Å": 0.86, "largest_move_of_a_host_atom_Å": 0.42, "the_cell's_moment_μB": 1, "moment_on_the_guest_μB": 0.89, "highest_filled_orbital": {"eV": 1.0, "percent_on_the_guest": 74}, "lowest_empty_orbital": {"eV": 6.26, "percent_on_the_guest": 76}}, "-1": {"nearest_atoms_Å": {"O": [2.15, 2.26, 2.28, 2.28, 2.3, 2.33, 3.15], "Al": [2.8, 2.8, 3.09, 3.1], "La": [3.17]}, "guest_off_its_site_Å": 0.74, "largest_move_of_a_host_atom_Å": 0.33, "the_cell's_moment_μB": 2, "moment_on_the_guest_μB": 1.7, "highest_filled_orbital": {"eV": 2.99, "percent_on_the_guest": 83}, "lowest_empty_orbital": {"eV": 6.74, "percent_on_the_guest": 1}}}}}, "structure": {"host": {"relaxed_in": "r²SCAN", "relaxed_by": "our DFT code", "cell": {"a": 5.369, "c": 13.111}, "sites": [["La", "6a", 0, 0, 0.25], ["Al", "6b", 0, 0, 0], ["O", "18e", 0.47, 0, 0.25]], "starting_structure": "a measured one from the Crystallography Open Database"}, "defect_in_r²SCAN": {"supercell_vectors_Å": [[-5.369, 3.1, 8.74], [-5.369, -3.1, -8.74], [0.0, -6.199, 8.74]], "the_16_nearest_atoms_from_the_guest_by_charge_Å": {"+1": [["O", 0.88, -1.65, -0.09], ["O", -0.16, -0.47, 1.93], ["O", -1.29, 0.11, -1.51], ["O", 1.87, 0.69, 0.28], ["O", -1.66, -1.58, 0.26], ["O", 1.14, 0.03, -2.03], ["Al", -0.34, -2.41, 1.32], ["Al", 2.48, -0.77, -0.97], ["Al", -0.26, 0.81, -3.03], ["Al", -2.94, -0.74, -0.85], ["O", -3.11, 0.72, 0.35], ["O", -0.12, 2.45, -2.08], ["La", -0.33, -2.43, -2.13], ["O", 1.09, 1.81, 2.59], ["O", -1.66, 1.72, 2.48], ["O", 1.06, 3.28, 0.28]], "0": [["O", 1.09, -1.72, 0.12], ["O", -1.38, 0.15, -1.58], ["O", -1.49, -1.57, 0.28], ["O", 1.14, -0.05, -1.87], ["O", -0.08, -0.58, 2.12], ["O", 2.09, 0.66, 0.37], ["Al", -0.2, -2.4, 1.41], ["Al", 2.54, -0.81, -0.82], ["Al", -0.2, 0.76, -2.95], ["Al", -2.86, -0.78, -0.79], ["O", -0.02, 2.41, -2.0], ["La", -0.21, -2.42, -1.97], ["O", -3.03, 0.67, 0.44], ["O", 1.19, 1.75, 2.68], ["O", -1.58, 1.65, 2.58], ["O", 1.17, 3.23, 0.35]], "-1": [["O", -1.01, -0.74, -1.77], ["O", -2.2, -0.06, 0.53], ["O", -0.67, 2.08, 0.64], ["O", 0.47, 1.49, -1.66], ["O", -0.64, -2.16, 0.43], ["O", 1.62, -0.86, -1.41], ["Al", -2.22, -1.63, -0.55], ["Al", 0.51, -0.06, -2.76], ["Al", -2.16, 1.48, 1.64], ["Al", 0.5, 3.01, -0.53], ["O", -1.01, 0.63, 2.89], ["O", 2.02, 2.38, 0.43], ["La", -2.22, 1.53, -1.64], ["O", 1.75, 0.79, 2.68], ["O", 2.05, -2.52, 0.71], ["O", 0.51, -1.69, 2.86]]}}}, "notes": {"on all the methods": ["Charges from +1 to −3 were calculated, in a supercell of 80 atoms whose images lie 10.7 Å apart. There, at one mean-value k-point, away from Γ, VASP relaxed 67 defect structures with PBEsol, and then, with r²SCAN, the best at each charge that the defect held. A relaxation stops, often at its first step in the second functional, once it is predicted to gain under 4 meV more in the first or 8 meV in the second (16 after its first step), and that gain is counted. One that runs out of steps may have up to 50 meV left. The size correction (after Kumagai and Oba) uses a static permittivity of 26 to 29 by axis. Of the structures in PBEsol, 36 began from random distortions, at charges of +1, 0 and −1. Where PBEsol left other forms near the best there, the lowest few were relaxed in r²SCAN too. That stage found no clearly lower state that is counted. Since the first supercell's size can decide between close structures, four more of them, at charges of +1, 0 and −1, were relaxed in r²SCAN in a larger one too. No clearly lower state came of that.", "Only the nearest neighbours are listed, so longer bonds may be left out.", "Every value leaves out spin–orbit coupling, which in r²SCAN hardly changes the host's gap.", "The host was relaxed with its symmetry kept. On a coarser k-mesh that both codes took, VASP's gap with the supercell's PAW files differs from our DFT code's in HSE06 by +0.005 eV (+0.1%), and in DD-RSH-CAM by +0.012 eV (+0.2%).", "DD-RSH-CAM's share of exact exchange comes from the electronic permittivity in r²SCAN, and wasn't made self-consistent. Fitted to the screening in the random-phase approximation on r²SCAN's bands, its inverse range is 1.53 Å⁻¹.", "The search can still miss a lower structure. In 91 settled defects of a random sample, twelve further random starting structures at each charge that they held lowered the least energy at some Fermi level by over 0.1 eV in 11, in r²SCAN's first supercell. The median of those falls was 0.4 eV (17% of the gap), and the largest 1.9 eV. Counting unstable charges too, 27 of 424 states fell by over 0.1 eV. This record's values include no such further random structures.", "To scale any error here, 0.1 eV is 1.9% of this crystal's gap in HSE06. The tests and other runs of ours that the methods' notes cite mostly used earlier builds of the programs."], "on r²SCAN": ["Aligned by the mean electrostatic potential, HSE06's valence-band top lies 0.78 eV below r²SCAN's, and its conduction-band bottom 0.14 eV above r²SCAN's, whose gap is 4.39 eV with the supercell's settings. Unless it is said below, a deep level stays put while those edges move, so its depth changes by that edge's shift.", "With r²SCAN, VASP also relaxed the states that are stable or nearly so in a larger supercell, of 200 atoms whose images lie 14.2 Å apart, and corrected them likewise. That changed their energies by +0.14 eV at +1, +0.12 eV at 0 and +0.10 eV at −1. The results include those changes, while the structures and the relaxation that follows a capture are the first cell's. Any other charge takes the change of the nearest one that was repeated. Counting from the valence-band top, the first cell alone gave (+1/0) at 2.72 eV; (0/−1) at 4.00 eV. A still larger cell might move the formation energy by up to as much again, either way.", "At a charge of +1, it has 6 O at 1.87 to 2.33 Å, where La had 12 O at 2.52 to 2.85 Å (of which 6 O are now 3.21 to 3.58 Å away), and lies 0.9 Å off the site. At a charge of 0, with one unpaired electron and 93% of the atoms' spin on one Ti, it has 6 O at 2.04 to 2.22 Å, where La had 12 O at 2.52 to 2.85 Å (of which 6 O are now 3.13 to 3.46 Å away), and lies 0.8 Å off the site. At a charge of −1, with two unpaired electrons and 93% of the atoms' spin on one Ti, it has 6 O at 2.16 to 2.31 Å, where La had 12 O at 2.52 to 2.85 Å (of which 6 O are now 3.13 to 3.39 Å away), and lies 0.7 Å off the site.", "At a charge of 0 the defect can capture a hole from the valence-band top, which frees 2.70 eV. The atoms then move, by 2.8 amu^½ Å in mass-weighted distance, and give 1.03 eV to phonons, so the emission peaks at 1.67 eV. Of that relaxation, 0.40 eV is the correction for the cell's size, mostly for the ions' polarisation beyond it. The motion and its forces are only those within the cell. By the forces that set off that motion, the phonons' mean energy is 64 meV, and so the Huang–Rhys factor is 16. That makes the band 0.60 eV wide at half its height in the cold, and 0.66 eV at 300 K. The two states' parabolas cross 0.68 eV up, which is the classical barrier to capture without light. Any error in HSE06's gap passes into these energies. Stiff modes rule the phonons' mean energy, so the Huang–Rhys factor is a lower bound. This isn't the light of a transition within Ti's own d or f shells, which wasn't calculated. The hole is taken from its band's edge, though by this method it first traps itself in this crystal, by 0.36 eV, which would lower the zero-phonon line by as much. In our tests of an earlier version of this method in GaN, emission peaks were 0.15 to 0.9 eV too low, or 4 to 26% of its gap.", "At a charge of −1 at least one starting structure didn't settle, or moved atoms too far out for this cell, and is left out. Where Ti has a partly filled d or f shell, its levels are less sure, since r²SCAN misplaces such a shell. Much of the conduction-band bottom lies on La, whose 4f levels r²SCAN misplaces, so the defect's levels are less sure than usual.", "No formation energy is given at a charge of −3, where the spin that lay lowest in PBEsol had some of its charge in a band, so that the one that was kept may be an excited state.", "O₂ is taken as no richer than at 1000 K and 1 bar, and all else is at 0 K. With the Fermi level less than 0.54 eV above the valence-band top its energy is below zero, so it would form until it had pushed the Fermi level back.", "HSE06 often makes so wide a gap too narrow, by a few tenths of an eV or, in the widest, by over 2 eV, so levels may lie further from one edge or both than is given, and one just inside the true gap may be missed. The edges' error also passes into the formation energies of charged states, and of those with a shallow or localised carrier.", "The chemical potentials rest on energies at 0 K in r²SCAN, by our DFT code, of the elements, the host and any competing phases, each relaxed within its symmetry and searched for lower magnetic states in small cells. Those phases were picked from lists of known and predicted crystals by earlier calculations and learned potentials' estimates, so one may have been missed. Unmeasured cells that seem to be only the host with a little of the guest weren't counted.", "The potentials depend on a compound of which our lists have no measured structure. If it isn't really so stable, the defect would usually cost less."], "on HSE06": ["Our DFT code then relaxed the perfect cell and five of the defect's structures in HSE06, on the same lattice. The perfect cell's atoms moved by up to 0.03 Å, which gained 0.03 eV, and the defect's structures were given the same moves beforehand. The valence-band top and the gap of 5.48 eV are HSE06's by our DFT code for the crystal's own cell, whose atoms were relaxed likewise, but on a k-mesh and with its symmetry kept. That widened the gap by 0.16 eV.", "At each structure's end our DFT code searched for a lower electronic state, with the net spin free. The atoms were held in that search, so it can miss a state that is lower only once they have moved. For the states that count it found none more than 0.03 eV lower.", "With r²SCAN, VASP also relaxed the states that are stable or nearly so in a larger supercell, of 200 atoms whose images lie 14.2 Å apart, and corrected them likewise. That changed their energies by +0.14 eV at +1, +0.12 eV at 0 and +0.10 eV at −1. HSE06 wasn't run in that cell, and its energies at those charges are given the same changes. Any other charge takes the change of the nearest one that was repeated.", "As the Fermi level rises through the gap, the defect's charge goes from +1 to 0, then −1. (+1/0) lies 2.48 eV above the valence-band top and 3.00 eV below the conduction-band bottom. (0/−1) lies 3.98 eV above the valence-band top and 1.50 eV below the conduction-band bottom.", "Counting from the valence-band top, the study from r²SCAN's energies, in HSE06's gap of 5.32 eV on r²SCAN's structure, has (+1/0) at 2.70 eV; (0/−1) at 3.98 eV.", "At a charge of +1, it has 6 O at 1.85 to 2.32 Å, where La had 12 O at 2.49 to 2.87 Å (of which 6 O are now 3.25 to 3.60 Å away), and lies 0.9 Å off the site. At a charge of 0, with one unpaired electron and 88% of the atoms' spin on one Ti, it has 6 O at 2.03 to 2.18 Å, where La had 12 O at 2.49 to 2.87 Å (of which 6 O are now 3.17 to 3.49 Å away), and lies 0.8 Å off the site. At a charge of −1, with two unpaired electrons and 83% of the atoms' spin on one Ti, it has 6 O at 2.15 to 2.31 Å, where La had 12 O at 2.49 to 2.87 Å (of which 6 O are now 3.15 to 3.38 Å away), and lies 0.8 Å off the site.", "In HSE06 some of the charge is in a band at a charge of −3, so that state is left out.", "The defect's own relaxation in HSE06 gained 0.05 eV at +1, 0.03 eV at 0 and 0.02 eV at −1.", "At a charge of +1 the defect can capture an electron from the conduction-band bottom, which frees 3.00 eV. The atoms then move, by 2.9 amu^½ Å in mass-weighted distance, and give 1.32 eV to phonons, so the emission peaks at 1.68 eV. Of that relaxation, 0.41 eV is the correction for the cell's size, mostly for the ions' polarisation beyond it. The motion and its forces are only those within the cell. By the forces that set off that motion, the phonons' mean energy is 73 meV, and so the Huang–Rhys factor is 18. That makes the band 0.73 eV wide at half its height in the cold, and 0.78 eV at 300 K. The two states' parabolas cross 0.54 eV up, which is the classical barrier to capture without light. Any error in HSE06's gap passes into these energies. Stiff modes rule the phonons' mean energy, so the Huang–Rhys factor is a lower bound. This isn't the light of a transition within Ti's own d or f shells, which wasn't calculated. This hybrid's light, as it's calculated here, wasn't checked against measurement.", "At a charge of −1 at least one starting structure didn't settle, or moved atoms too far out for this cell, and is left out. Where Ti has a partly filled d or f shell, its levels are less sure, since its starting structures and spins come from semilocal functionals, and a hybrid too can misplace such a shell. Much of the conduction-band bottom lies on La, whose 4f levels r²SCAN misplaces, so the defect's levels are less sure than usual.", "HSE06 often makes so wide a gap too narrow, by a few tenths of an eV or, in the widest, by over 2 eV, so levels may lie further from one edge or both than is given, and one just inside the true gap may be missed."], "on DD-RSH-CAM": ["Our DFT code then relaxed the perfect cell and five of the defect's structures in DD-RSH-CAM, on the same lattice. The perfect cell's atoms moved by up to 0.02 Å, which gained 0.02 eV, and the defect's structures were given the same moves beforehand. The valence-band top and the gap of 6.42 eV are DD-RSH-CAM's by our DFT code for the crystal's own cell, whose atoms were relaxed likewise, but on a k-mesh and with its symmetry kept. That widened the gap by 0.10 eV. DD-RSH-CAM's share of exact exchange falls from 100% at short range to 23% at long range, which is the inverse of the crystal's electronic permittivity, and is half way between at 0.3 Å.", "At each structure's end our DFT code searched for a lower electronic state, with the net spin free. The atoms were held in that search, so it can miss a state that is lower only once they have moved. For the states that count it found none more than 0.03 eV lower.", "With r²SCAN, VASP also relaxed the states that are stable or nearly so in a larger supercell, of 200 atoms whose images lie 14.2 Å apart, and corrected them likewise. That changed their energies by +0.14 eV at +1, +0.12 eV at 0 and +0.10 eV at −1. DD-RSH-CAM wasn't run in that cell, and its energies at those charges are given the same changes. Any other charge takes the change of the nearest one that was repeated.", "As the Fermi level rises through the gap, the defect's charge goes from +1 to 0, then −1. (+1/0) lies 2.95 eV above the valence-band top and 3.47 eV below the conduction-band bottom. (0/−1) lies 4.61 eV above the valence-band top and 1.81 eV below the conduction-band bottom.", "Counting from the valence-band top, the study from r²SCAN's energies, in HSE06's gap of 5.3 eV, has (+1/0) at 2.70 eV; (0/−1) at 3.98 eV. That puts (+1/0) 2.62 eV and (0/−1) 1.34 eV below HSE06's conduction-band bottom.", "At a charge of +1, it has 6 O at 1.82 to 2.33 Å, where La had 12 O at 2.51 to 2.86 Å (of which 6 O are now 3.28 to 3.66 Å away), and lies 0.9 Å off the site. At a charge of 0, with one unpaired electron and 89% of the atoms' spin on one Ti, it has 6 O at 2.02 to 2.18 Å, where La had 12 O at 2.51 to 2.86 Å (of which 6 O are now 3.18 to 3.50 Å away), and lies 0.9 Å off the site. At a charge of −1, with two unpaired electrons and 85% of the atoms' spin on one Ti, it has 6 O at 2.15 to 2.33 Å, where La had 12 O at 2.51 to 2.86 Å (of which 6 O are now 3.15 to 3.38 Å away), and lies 0.7 Å off the site.", "In DD-RSH-CAM some of the charge is in a band at a charge of −3, so that state is left out.", "The defect's own relaxation in DD-RSH-CAM gained 0.10 eV at +1, 0.04 eV at 0 and 0.02 eV at −1.", "At a charge of +1 the defect can capture an electron from the conduction-band bottom, which frees 3.47 eV. The atoms then move, by 3.1 amu^½ Å in mass-weighted distance, and give 1.48 eV to phonons, so the emission peaks at 1.98 eV. Of that relaxation, 0.42 eV is the correction for the cell's size, mostly for the ions' polarisation beyond it. The motion and its forces are only those within the cell. By the forces that set off that motion, the phonons' mean energy is 76 meV, and so the Huang–Rhys factor is 20. That makes the band 0.79 eV wide at half its height in the cold, and 0.83 eV at 300 K. The two states' parabolas cross 0.66 eV up, which is the classical barrier to capture without light. Any error in DD-RSH-CAM's gap passes into these energies. Stiff modes rule the phonons' mean energy, so the Huang–Rhys factor is a lower bound. This isn't the light of a transition within Ti's own d or f shells, which wasn't calculated. This hybrid's light, as it's calculated here, wasn't checked against measurement.", "At a charge of −1 at least one starting structure didn't settle, or moved atoms too far out for this cell, and is left out. Where Ti has a partly filled d or f shell, its levels are less sure, since its starting structures and spins come from semilocal functionals, and a hybrid too can misplace such a shell. Much of the conduction-band bottom lies on La, whose 4f levels r²SCAN misplaces, so the defect's levels are less sure than usual.", "In our tests on oxides of Zn, Cd or main-group metals, DD-RSH-CAM's gap was usually wider than the measured one, in nine of them by 0.7 eV on average. So this gap may be too wide, and levels may lie nearer one edge or both than is given."]}, "run_times": ["HSE06 single point, with a search for lower states, in our DFT code, 2 runs (80 atoms): 240 to 532 s each on 8 vCPUs (AMD EPYC).", "HSE06 relaxation, with a search for lower states, in our DFT code, 6 runs (80 atoms): 300 to 2,865 s each on 8 vCPUs (AMD EPYC, Intel Xeon).", "HSE06 band edges of the host in our DFT code (10 atoms): 9 s on 16 vCPUs (AMD EPYC).", "HSE06 relaxation of the host's own cell in our DFT code (10 atoms): 35 s on 8 vCPUs (Intel Xeon).", "HSE06 band edges of the host in our DFT code (10 atoms): 36 s on 8 vCPUs (Intel Xeon).", "DD-RSH-CAM single point, with a search for lower states, in our DFT code, 2 runs (80 atoms): 349 to 936 s each on 8 vCPUs (AMD EPYC).", "DD-RSH-CAM relaxation, with a search for lower states, in our DFT code, 6 runs (80 atoms): 354 to 3,072 s each on 8 vCPUs (AMD EPYC).", "DD-RSH-CAM band edges of the host in our DFT code (10 atoms): 19 s on 16 vCPUs (AMD EPYC).", "DD-RSH-CAM relaxation of the host's own cell in our DFT code (10 atoms): 54 s on 8 vCPUs (Intel Xeon).", "DD-RSH-CAM band edges of the host in our DFT code (10 atoms): 38 s on 8 vCPUs (AMD EPYC).", "HSE06 single point of a reference in our DFT code, 2 runs (2 to 4 atoms): 37 to 67 s each on 8 vCPUs (AMD EPYC).", "r²SCAN single point, with a search for lower states, in our DFT code, 4 runs (80 atoms): 42 to 97 s each on 8 vCPUs (AMD EPYC).", "r²SCAN single point of a reference in our DFT code, 2 runs (2 to 4 atoms): 5 to 6 s each on 8 vCPUs (AMD EPYC).", "G₀W₀ of the host in our DFT code (10 atoms): 23 s on 16 vCPUs (Intel Xeon).", "G₀W₀ of a doped supercell in our DFT code (80 atoms): 88 s on 16 vCPUs (AMD EPYC)."]}